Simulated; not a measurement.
{"formula": "KAg2AlF6", "space_group": "R-3", "property": "Bader charges", "method": {"name": "r²SCAN, with Bader's analysis of the density", "program": "our DFT code", "known_error": "In our tests on over 100 crystals, our DFT code's and VASP's mean charges of an element differed by 0.01 e in the median, and by about 0.3 e at most, in perchlorates, where our DFT code's match a calculation with all the electrons."}, "notes": ["A Bader charge is not an oxidation state: in a salt it's usually smaller, and in an alloy it also counts how the atoms share the space.", "Our own script averages the atoms' charges, and gives any maximum of the density on a bond between two like atoms of a non-metal or metalloid to those atoms.", "The remaining notes are on the crystal's structure and ground state.", "r²SCAN puts Cu's and Ag's filled d levels too high, so such a compound's gap is typically 1 to 2 eV too narrow, and can close."], "values": {"mean_charges_e": {"K": 0.89, "Ag": 0.79, "Al": 2.64, "F": -0.85}, "mean_basin_volumes_Å3": {"K": 17.9, "Ag": 20.6, "Al": 3.0, "F": 13.5}}, "structure": {"cell": {"a": 5.965, "c": 13.937}, "sites": [["K", "3a", 0, 0, 0], ["Ag", "6c", 0, 0, 0.2626], ["Al", "3b", 0, 0, 0.5], ["F", "18f", 0.0112, 0.2535, 0.5753]], "relaxed_in": "r²SCAN", "starting_structure": "a calculated one from the Alexandria database"}, "ground_state": {"method": "r²SCAN", "program": "our DFT code", "energy_above_hull_meV_per_atom": 25, "magnetic_order": "none"}, "run_times": {"this_property": ["Our DFT code, r²SCAN single point with Bader charges (10 atoms, 7×7×7 k-mesh): 20 s on 4 vCPUs (Intel Xeon)."]}}